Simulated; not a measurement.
{"formula": "MnFe2CuN", "space_group": "P4/mmm", "property": "optical response and colour of a metal", "method": {"name": "r²SCAN", "program": "dft", "known_error": "In our tests on 21 metals, its reflectance near 633 nm missed the measured one by 4 percentage points in the median, but by 19 to 28 in copper, TiN and AuAl₂, and in an earlier test by 38 in VN."}, "notes": ["The spectrum is that of independent particles, without local fields or spin–orbit coupling. The free electrons' damping isn't calculated, but taken as 0.1 eV. The transitions between bands are smeared by 0.1 eV, and their lifetimes, which would smooth peaks and dips, are left out.", "A reflectance is a flat surface's at normal incidence, and the colour is that of its mirror reflection in daylight. They and ε are means over polarisations. The film is free-standing and has that mean ε, and the sunlight is AM1.5G. The sphere is far smaller than the wavelength, and a value for a range is a mean over photon energy. The dip is the lowest clear local minimum from 390 to 750 nm, and its place is only rough.", "r²SCAN puts the filled d bands of Cu too high, so any transitions from them begin too low, in a true metal by some tenths of an eV. These are the figures of the magnetic order that is given, and can change much with that order. The plasma energy and colour can be far off if the moments are false.", "The lowest plasmon is taken as the first energy at which ε₁ rises through zero with an ε₂ under 2, or under 5 if that zero is sharp. The strongest peak of energy loss can lie far higher. Over 8 eV ε₁ often grazes zero, so the plasmon can be many eV wide, and another zero could have counted. Its energy hasn't been tested against measurement.", "The remaining notes are on the crystal's structure and ground state.", "r²SCAN can give a metal moments that are too large, or that the real one lacks, and can choose the wrong order.", "r²SCAN puts the magnetic metals Cr, Fe and Co too low in energy beside many of their compounds, so this crystal's energy above the hull may be too high."], "structure": {"cell": {"a": 3.766, "c": 3.971}, "sites": [["Mn", "1a", 0, 0, 0], ["Fe", "2e", 0, 0.5, 0.5], ["Cu", "1c", 0.5, 0.5, 0], ["N", "1b", 0, 0, 0.5]], "relaxed_in": "r²SCAN", "starting_structure": "a calculated one from the Alexandria database"}, "values": {"unscreened_plasma_energy_of_free_electrons_eV": 3.21, "least_unscreened_plasma_energy_over_polarisations_eV": 3.0, "polarisation_of_plasmon_and_onset": "along c", "lowest_plasmon_eV": 12.39, "interband_onset_eV": null, "reflectance_percent": {"450 nm": 40, "550 nm": 48, "633 nm": 50, "650 nm": 50}, "permittivity_at_633_nm": {"ε1": 4.0, "ε2": 19}, "dip_in_reflectance": {"wavelength_nm": 450, "reflectance_percent": 40}, "interband_ε2": {"0.5 eV": 40, "0.75 eV": 23, "1 eV": 22, "1.25 eV": 20, "1.5 eV": 17, "2 eV": 18, "3 eV": 13, "5 eV": 8.1}, "colour_CIELAB": {"L*": 75, "a*": -1, "b*": 7, "C*": 8}, "sunlight_absorbed_by_an_opaque_piece_percent": 50, "daylight_through_a_10_nm_film_percent": 28, "width_of_hyperbolic_range_eV": 0.0, "absorption_of_a_small_sphere_in_water_um2_per_um3": {"400 to 700 nm": 15, "700 to 1350 nm": 6.3}, "mean_interband_ε2_from_800_to_2500_nm": 23}, "ground_state": {"method": "r²SCAN", "program": "dft", "energy_above_hull_meV_per_atom": 124, "magnetic_order": "ferromagnetic"}, "notes_on_the_results": {"notes": ["The free electrons' plasma energy is 3.21 eV (3.0 across c and 3.6 along c). The plasmon is given for light polarised along c, where the crystal conducts best. That polarisation's ε₁ first rises through zero at 1.05 eV, but with an ε₂ of 18 that is too damped to count as a plasmon. The lowest zero that is sharp, or has little loss, is the plasmon at 12.39 eV.", "Up to 8 eV, the mean ε₂ of the transitions between bands has a local peak of 9.3 at 5.6 eV. For light polarised along c, the ε₂ of the transitions between bands is already over 1 at 0.3 eV, the lowest energy that is looked at, so no onset is given. A clear window, in which it stays under 1 just above the plasmon, is looked for only where the plasmon lies under 5 eV.", "The absorption of a small sphere of it in water has no strong, clear peak between 0.5 and 5 eV, but rises to 48 μm² per μm³ by 5 eV. The sphere's plasmon needs ε₁ near −3.5 and a small ε₂.", "From 0.79 eV to 1.04 eV, ε₁ is negative for one polarisation and positive for another, and that is the widest of several such stretches. But to count as hyperbolic it has to be larger in size than ε₂ in both, and no such range is 0.05 eV wide. Within that stretch it comes nearest at 0.91 eV, where ε is 4.9 + 24i across c and −4.2 + 19i along c."]}, "run_times": {"this_property": ["r²SCAN single point with independent-particle optics (5 atoms, 2,000 k-points, 76 bands, k·p interpolation between the k-points, spin-polarised): 1.8 min on 4 vCPUs (AMD EPYC)."]}}